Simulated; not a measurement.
{"formula": "RbAsClF3", "space_group": "P-1", "property": "electric field gradients and quadrupole couplings", "method": {"name": "r²SCAN", "program": "dft", "known_error": "In our tests on 74 crystals, 83 quadrupole couplings of various elements lay typically 10% from the measured ones, and within 25% four times in five, though small ones can be far off."}, "notes": ["The gradients are for atoms at rest. Vzz is the tensor's principal value of largest size. A coupling is the size of eQVzz/h, for the isotope's tabulated quadrupole moment Q (Stone, IAEA, INDC(NDS)-0833, 2021). A site's number counts its element's sites in the structure's order.", "The remaining notes are on the crystal's structure and ground state.", "The gap of a halide in r²SCAN is typically 25 to 35% too narrow, by our tests."], "structure": {"cell": {"a": 4.626, "b": 7.546, "c": 8.301, "alpha": 112.45, "beta": 99.58, "gamma": 104.65}, "sites": [["Rb", "2i", 0.0164, 0.3322, 0.1867], ["As", "2i", 0.348, 0.1558, 0.7084], ["Cl", "2i", 0.4521, 0.7732, 0.5774], ["F", "2i", 0.2448, 0.7553, 0.1943], ["F", "2i", 0.2985, 0.1278, 0.9089], ["F", "2i", 0.3634, 0.4149, 0.8052]], "relaxed_in": "r²SCAN", "starting_structure": "a calculated one from the Open Quantum Materials Database"}, "values": {"sites": {"Rb": {"Vzz_1e21_V_per_m2": 1.14, "asymmetry": 0.41, "isotope": "87Rb", "quadrupole_coupling_size_MHz": 3.68, "highest_NQR_line_MHz": 1.89}, "As": {"Vzz_1e21_V_per_m2": -23.9, "asymmetry": 0.1, "isotope": "75As", "quadrupole_coupling_size_MHz": 179, "highest_NQR_line_MHz": 89.8}, "Cl": {"Vzz_1e21_V_per_m2": -4.15, "asymmetry": 0.23, "Vzz_axis": "at 88° to its shortest bond (to As)", "isotope": "35Cl", "quadrupole_coupling_size_MHz": 8.19, "highest_NQR_line_MHz": 4.13}, "F1": {"Vzz_1e21_V_per_m2": 16.8, "asymmetry": 0.01}, "F2": {"Vzz_1e21_V_per_m2": 14.5, "asymmetry": 0.03}, "F3": {"Vzz_1e21_V_per_m2": 14.9, "asymmetry": 0.1}}}, "ground_state": {"method": "r²SCAN", "program": "dft", "energy_above_hull_meV_per_atom": 0, "magnetic_order": "none"}, "notes_on_the_results": {"notes": ["By Löwdin's projections, Cl's p orbital along the axis of Vzz holds 1.95 electrons, and the two across it 1.85 each on average. These counts move charge from anions to cations, so they compare only between sites with like neighbours, and to about 0.03 electron. In our tests an imbalance of under 0.2 electron followed the gradient poorly."]}, "run_times": {"this_property": ["r²SCAN single point with electric field gradients (12 atoms, 200 k-points): 14 s on 16 vCPUs (Intel Xeon).", "r²SCAN single point (12 atoms, 200 k-points): 15 s on 16 vCPUs (Intel Xeon).", "Together these used 7.7 vCPU-minutes."]}}